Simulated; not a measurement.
{"formula": "Mn", "space_group": "I-43m", "property": "phonon spectrum", "method": {"name": "harmonic phonons by finite displacements in r²SCAN", "program": "The DFT code for the forces and phonopy 4.13 for the interpolation, with our own scripts for the force constants and sums", "known_error": "In our tests on crystals that r²SCAN makes magnetic metals, the highest optical frequency at Γ, without any longitudinal shift, was typically 4% from the measured one and at worst 19% (12 crystals), but it gave a stable ferromagnet (hcp Co) a large imaginary mode in two programs."}, "notes": ["The force constants are from frozen waves at 3 distinct wavevectors, on a superlattice that is at least 16 Å across.", "The electrons are smeared by 0.15 eV, which weakens any anomaly that comes from the Fermi surface.", "The sums over the modes are given whether or not the crystal survives to each temperature, and leave out anharmonicity, thermal expansion, the electrons' part and the spins' part.", "The forces are those of its calculated ferrimagnetic order at 0 K.", "The k-points can move a metal's low modes far: in our tests a denser mesh raised one by half in one metal, and made a large imaginary one real in another.", "An instability that the Fermi surface causes between the calculated wavevectors could be missed, as could a weak one to a uniform strain.", "The Debye temperature is that of a Debye spectrum with the same mean frequency, and can lie far from the usual one, which rests on the sound waves.", "The dispersion's lines are in the reciprocal axes of the conventional cell, and run from Γ up to the wave that doubles the primitive cell. A point with * is interpolated, which is least sure for the lowest branches, and can make a real mode imaginary.", "The remaining notes are on the crystal's structure and ground state.", "A real form can lie above another if it is made at high pressure or temperature. DFT can also misrank two forms, as r²SCAN puts rutile above anatase, and hcp Co above bcc.", "r²SCAN can give a metal moments that are too large, or that the real one lacks, and can choose the wrong order.", "r²SCAN's large moments on Mn made several metals' volumes over 5% too large in our tests."], "caution": "The crystal's structure or ground state is in some doubt; see the notes after the results.", "values": {"has_imaginary_modes": false, "highest_frequency_cm-1": 298, "optical_frequencies_at_gamma_cm-1": [77, 77, 77, 96, 96, 96, 97, 97, 97, 115, 115, 126, 126, 126, 126, 127, 127, 127, 129, 133, 133, 133, 136, 136, 147, 147, 147, 148, 148, 148, 161, 161, 161, 164, 164, 164, 164, 164, 164, 165, 172, 172, 172, 174, 174, 174, 183, 183, 183, 191, 191, 193, 193, 193, 195, 195, 195, 206, 206, 206, 214, 219, 219, 219, 224, 224, 234, 245, 245, 247, 247, 247, 256, 256, 256, 260, 260, 260, 263, 263, 279, 279, 279, 298], "frequencies_at_zone_boundary_cm-1": {"N": [51, 54, 75, 83, 84, 85, 94, 94, 99, 100, 101, 102, 106, 113, 114, 115, 117, 118, 122, 122, 123, 126, 127, 127, 131, 132, 134, 138, 141, 144, 146, 149, 154, 155, 157, 157, 161, 162, 164, 164, 165, 166, 168, 169, 172, 172, 176, 176, 183, 184, 186, 187, 188, 189, 191, 193, 193, 196, 201, 202, 204, 207, 210, 212, 219, 222, 225, 230, 233, 244, 244, 248, 249, 250, 250, 252, 252, 254, 255, 255, 256, 259, 265, 275, 277, 278, 295], "H": [59, 59, 59, 61, 61, 61, 82, 82, 82, 93, 93, 93, 108, 114, 114, 118, 118, 118, 127, 127, 127, 132, 142, 142, 142, 145, 145, 145, 147, 147, 153, 153, 153, 157, 162, 162, 162, 164, 164, 164, 167, 167, 172, 172, 172, 176, 176, 176, 177, 177, 177, 180, 180, 187, 187, 187, 195, 195, 196, 196, 196, 198, 216, 216, 216, 216, 231, 231, 231, 242, 242, 242, 248, 248, 255, 255, 255, 260, 260, 260, 261, 261, 262, 280, 280, 280, 292]}, "dispersion_cm-1": {"(ζ, 0, 0)": {"ζ = 0": [0, 0, 0, 77, 77, 77, 96, 96, 96, 97, 97, 97, 115, 115, 126, 126, 126, 126, 127, 127, 127, 129, 133, 133, 133, 136, 136, 147, 147, 147, 148, 148, 148, 161, 161, 161, 164, 164, 164, 164, 164, 164, 165, 172, 172, 172, 174, 174, 174, 183, 183, 183, 191, 191, 193, 193, 193, 195, 195, 195, 206, 206, 206, 214, 219, 219, 219, 224, 224, 234, 245, 245, 247, 247, 247, 256, 256, 256, 260, 260, 260, 263, 263, 279, 279, 279, 298], "ζ = 1/2*": [35, 35, 74, 76, 76, 81, 86, 94, 94, 97, 102, 102, 106, 112, 116, 116, 117, 121, 122, 123, 123, 128, 131, 138, 138, 139, 140, 143, 143, 148, 149, 150, 150, 151, 160, 160, 162, 164, 164, 164, 166, 170, 171, 172, 172, 173, 173, 173, 179, 182, 184, 184, 188, 188, 188, 189, 197, 197, 198, 201, 206, 207, 211, 211, 212, 220, 227, 230, 230, 240, 243, 246, 246, 249, 252, 254, 254, 256, 257, 257, 259, 260, 265, 277, 279, 279, 295], "ζ = 1": [59, 59, 59, 61, 61, 61, 82, 82, 82, 93, 93, 93, 108, 114, 114, 118, 118, 118, 127, 127, 127, 132, 142, 142, 142, 145, 145, 145, 147, 147, 153, 153, 153, 157, 162, 162, 162, 164, 164, 164, 167, 167, 172, 172, 172, 176, 176, 176, 177, 177, 177, 180, 180, 187, 187, 187, 195, 195, 196, 196, 196, 198, 216, 216, 216, 216, 231, 231, 231, 242, 242, 242, 248, 248, 255, 255, 255, 260, 260, 260, 261, 261, 262, 280, 280, 280, 292]}, "(ζ, ζ, 0)": {"ζ = 0": [0, 0, 0, 77, 77, 77, 96, 96, 96, 97, 97, 97, 115, 115, 126, 126, 126, 126, 127, 127, 127, 129, 133, 133, 133, 136, 136, 147, 147, 147, 148, 148, 148, 161, 161, 161, 164, 164, 164, 164, 164, 164, 165, 172, 172, 172, 174, 174, 174, 183, 183, 183, 191, 191, 193, 193, 193, 195, 195, 195, 206, 206, 206, 214, 219, 219, 219, 224, 224, 234, 245, 245, 247, 247, 247, 256, 256, 256, 260, 260, 260, 263, 263, 279, 279, 279, 298], "ζ = 1/4*": [26, 42, 52, 74, 79, 81, 95, 95, 98, 98, 98, 99, 116, 117, 119, 120, 121, 123, 124, 125, 125, 129, 130, 132, 133, 134, 135, 143, 145, 146, 146, 148, 151, 155, 156, 159, 161, 162, 165, 166, 167, 168, 168, 171, 171, 173, 173, 174, 177, 183, 184, 185, 188, 189, 192, 194, 194, 196, 197, 201, 202, 207, 210, 213, 218, 222, 225, 226, 227, 239, 244, 246, 247, 247, 248, 254, 255, 255, 257, 258, 258, 262, 264, 277, 278, 279, 296], "ζ = 1/2": [51, 54, 75, 83, 84, 85, 94, 94, 99, 100, 101, 102, 106, 113, 114, 115, 117, 118, 122, 122, 123, 126, 127, 127, 131, 132, 134, 138, 141, 144, 146, 149, 154, 155, 157, 157, 161, 162, 164, 164, 165, 166, 168, 169, 172, 172, 176, 176, 183, 184, 186, 187, 188, 189, 191, 193, 193, 196, 201, 202, 204, 207, 210, 212, 219, 222, 225, 230, 233, 244, 244, 248, 249, 250, 250, 252, 252, 254, 255, 255, 256, 259, 265, 275, 277, 278, 295]}, "(ζ, ζ, ζ)": {"ζ = 0": [0, 0, 0, 77, 77, 77, 96, 96, 96, 97, 97, 97, 115, 115, 126, 126, 126, 126, 127, 127, 127, 129, 133, 133, 133, 136, 136, 147, 147, 147, 148, 148, 148, 161, 161, 161, 164, 164, 164, 164, 164, 164, 165, 172, 172, 172, 174, 174, 174, 183, 183, 183, 191, 191, 193, 193, 193, 195, 195, 195, 206, 206, 206, 214, 219, 219, 219, 224, 224, 234, 245, 245, 247, 247, 247, 256, 256, 256, 260, 260, 260, 263, 263, 279, 279, 279, 298], "ζ = 1/2*": [78, 78, 78, 82, 82, 86, 86, 86, 107, 107, 107, 110, 110, 110, 112, 116, 116, 117, 119, 119, 119, 127, 127, 127, 127, 136, 136, 136, 139, 139, 139, 144, 144, 144, 156, 156, 157, 157, 157, 162, 162, 162, 171, 171, 175, 178, 178, 178, 180, 189, 189, 189, 191, 191, 191, 195, 195, 195, 201, 201, 208, 208, 208, 221, 221, 221, 227, 227, 227, 247, 247, 249, 249, 249, 251, 251, 251, 252, 252, 252, 260, 260, 260, 276, 276, 276, 295], "ζ = 1": [59, 59, 59, 61, 61, 61, 82, 82, 82, 93, 93, 93, 108, 114, 114, 118, 118, 118, 127, 127, 127, 132, 142, 142, 142, 145, 145, 145, 147, 147, 153, 153, 153, 157, 162, 162, 162, 164, 164, 164, 167, 167, 172, 172, 172, 176, 176, 176, 177, 177, 177, 180, 180, 187, 187, 187, 195, 195, 196, 196, 196, 198, 216, 216, 216, 216, 231, 231, 231, 242, 242, 242, 248, 248, 255, 255, 255, 260, 260, 260, 261, 261, 262, 280, 280, 280, 292]}}, "density_of_states": {"bin_width_cm-1": 20, "percent_of_modes": [0, 0, 2, 3, 6, 8, 12, 10, 14, 12, 7, 5, 14, 5, 1]}, "mean_frequency_cm-1": 174, "debye_temperature_of_the_mean_frequency_K": 333, "widest_gap_cm-1": 12, "branch_groups": [{"branches": 83, "range_cm-1": [0, 265]}, {"branches": 3, "range_cm-1": [275, 280]}, {"branches": 1, "range_cm-1": [292, 298]}], "zero_point_energy_meV_per_atom": 32.3, "vibrational_free_energy_meV_per_atom": {"50 K": 32, "100 K": 29, "200 K": 12, "298 K": -17, "600 K": -145, "1000 K": -376}, "vibrational_entropy_J_per_K_mol_atoms": {"50 K": 2.4, "100 K": 9.7, "200 K": 22.8, "298 K": 31.9, "600 K": 48.7, "1000 K": 61.4}, "isochoric_heat_capacity_J_per_K_mol_atoms": {"50 K": 6.0, "100 K": 15.3, "200 K": 21.7, "298 K": 23.4, "600 K": 24.5, "1000 K": 24.8}, "isochoric_specific_heat_at_298_K_J_per_g_K": 0.426, "mean_on_site_force_constant_N_per_m": {"Mn": 109}, "rms_displacement_along_one_axis_at_298_K_Å": {"Mn": 0.09}, "rms_displacement_along_one_axis_at_0_K_Å": {"Mn": 0.046}}, "measured": ["The measured heat capacity is 26.23 J/(K·mol of atoms), at 298.15 K, from critically evaluated measurements (assessed by Desai, Journal of Physical and Chemical Reference Data, 1987).", "The measured standard entropy is 32.22 J/(K·mol of atoms), at 298.15 K, by integrating the heat capacity (assessed by Desai, Journal of Physical and Chemical Reference Data, 1987).", "A measured heat capacity is at constant pressure, and so tends to lie above one at constant volume. It also includes any share of the spins and of the conduction electrons.", "A measured entropy includes any share of the spins and of the conduction electrons, and what expansion adds, which a value at a fixed volume leaves out.", "Measured: Debye temperature 410 K (compiled low-temperature limit).", "Measured: Debye temperature 410 K (calorimetric, low-temperature limit).", "Measured: Debye temperature 410 K (cubic (complex), calorimetric).", "Measured: heat capacity 26.32 J/(mol K) (alpha, 298 K).", "Measured: heat capacity 6.29 cal/(mol K) (α, 298.16 K).", "Measured: heat capacity 27.6 J/(mol K), or 27.6 J/(K·mol of atoms) (273 to 373 K).", "Measured: standard entropy 31.8 J/(mol K) (α, 298 K).", "Measured: standard entropy 31.76 J/(mol K) (298 K).", "Measured: standard entropy 32 J/(mol K), or 32 J/(K·mol of atoms) (298.15 K, evaluated compilation)."], "structure": {"cell": {"a": 9.396}, "sites": [["Mn", "2a", 0, 0, 0], ["Mn", "8c", 0.1697, 0.1697, 0.1697], ["Mn", "24g", 0.0966, 0.0966, 0.7104], ["Mn", "24g", 0.1417, 0.1417, 0.4574]], "relaxed_in": "r²SCAN", "starting_structure": "a measured one from the Crystallography Open Database"}, "ground_state": {"method": "r²SCAN", "program": "dft", "energy_above_hull_meV_per_atom": 119, "magnetic_order": "ferrimagnetic"}, "notes_on_the_results": {"notes": ["The zone's boundary is listed only where a wave doubles the cell. The softest mode there moves the atoms mostly across the wavevector.", "The remaining notes are on the crystal's structure and ground state.", "Its volume ends 17% larger than in the measured structure from which it began, which is beyond the usual error.", "Another structure of this formula, in space group Im-3m, lies 119 meV per atom below the crystal."]}, "run_times": {"this_property": ["r²SCAN single point, 11 runs (29 atoms, 6×6×6 k-mesh, spin-polarised): 68 s to 13 min each on 16 vCPUs (AMD EPYC), summing to 87 min.", "r²SCAN single point, 30 runs (58 atoms, 108 k-points, spin-polarised): 11 to 14 min each on 32 vCPUs (AMD EPYC), summing to 6.3 h.", "phonopy, phonon spectrum and thermal properties from given force constants (29 atoms): 2 s on 4 vCPUs (AMD EPYC).", "phonopy, phonon density of states from given force constants (29 atoms): 2 s on 4 vCPUs (AMD EPYC).", "phonopy, phonon dispersion from given force constants (29 atoms): 1 s on 4 vCPUs (AMD EPYC).", "Together these used 223 vCPU-hours."]}}